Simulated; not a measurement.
{"film": "amorphous InGaZnO₄", "defect": "one added H", "method": "Plane-wave PAW DFT in VASP 6.6.1, with the potentials In_d, Ga_d_GW, Zn, O and H, at 450 eV, in a periodic amorphous cell of about 72 metal atoms, made self-consistent at the one k-point (¼, ¼, ¼). Each run begins with a rough one in PBEsol, which in a charged cell gives a BRMIX warning, as it starts from neutral atoms. Every run is a single point at a structure that r²SCAN relaxed in our DFT code, in a cell that a learned potential had quenched. A defect's structure is a minimum from a search about one site. It needn't be the lowest there, nor its charge the stable one. The cell has one defect for about 100 O, and a uniform background cancels any charge. Its O are matched to the perfect film's by the least movement, which also names any vacant site, and a distance from the defect is from the nearest of that site and its H. r²SCAN and LAK are meta-GGAs, and HSE06 is a screened hybrid. A quadrupole coupling, as NMR sees it, is C_Q = eQV_zz/h, where V_zz is the largest principal value in size of the electric field gradient at the nucleus, with the atoms at rest and no spin. η is that tensor's asymmetry, from 0 to 1, and near 1 the sign of C_Q means little. Q is 2.85783 for ²H, −25.58 for ¹⁷O, 772 for ¹¹⁵In, 107 for ⁷¹Ga and 122 for ⁶⁷Zn, in mb (Pyykkö, Mol. Phys. 116, 1328, 2018), the last good to 8%. The cores are frozen, so their polarisation is left out. The atoms described are any H, any hydroxyl's O, the nearest metal to any H on metal and, where electrons are trapped, the nearby metal or pair of metals whose spheres gain most s electrons in r²SCAN. Beside an H, those must also match the metals that hold the electrons in our DFT code. If that leaves no O or no metal, the most changed one is added, which is that within 4 Å whose 1s level the defect moves most, up or down. In, Ga and Zn count as bonded to O within 2.65, 2.35 and 2.5 Å, and to H within 2.45, 2.2 and 2.25, and H to O within 1.3.", "film's_making": "The film is modelled by 8 cubic, periodic and stoichiometric cells of 168 atoms, with no surface and no hydrogen of their own. A learned potential cooled each from a melt, at 10 K/ps from 1,900 to 700 K, at no pressure. r²SCAN relaxed the cells to zero pressure, though a cube keeps a shear stress of about 1 GPa, and aged them: it put a vacancy (neutral, and +2) or a proton at each O, or a hydride beside each metal atom, relaxed, undid that and relaxed again, and kept any form that was over 0.04 eV lower with no O–O or metal–metal bond. A wider search can still find lower ones. A sputtered or ALD film isn't made so, and its structure may differ.", "known_errors": "Against PySCF's r²SCAN with all electrons in 11 small molecules, the gradients at In, Ga and Zn were on average 10 to 12% too small with the usual potentials, and 2 to 4% with semicore ones, which free the next s and p shells. With either they were about 4% too small at O, and 3% too large at H. In four cells of amorphous InGaZnO₄, semicore potentials raised In's by 10%, Ga's by 9% and Zn's by 4%. No value here is corrected for that. In five defects' cells with the usual potentials, a cutoff of 600 eV or four k-points moved an element's in r²SCAN by under 1% on average. No larger cell was tried, and no second code has repeated a film.", "lab_check": "Against seven measured couplings of Zn, Ga and O in crystalline oxides and hydroxides, r²SCAN's median miss was 20%, which misses our bar of 15%, LAK's 20% and HSE06's 18%. r²SCAN's were 20 to 26% too small at three Ga, 43% at the one Zn, and up to 17% too large at three O. With semicore potentials, which we tried afterwards, its median miss was 18%. We found none at In or H, or in a film.", "series": "Quadrupole couplings: added H atoms in amorphous InGaZnO₄", "cell": {"name": "cell 4, site 162, from a later search", "atoms_with_no_defect": "In24 Ga24 Zn24 O96", "side_Å": 12.96, "film's_density_g/cm³": 5.84}, "charge": "−1", "hydrogen_is": "H on metal", "atoms_within_4_Å_of_the_defect_or_described_below,_by_their_numbers_in_this_cell,_xyz_in_Å": "H 168: 0.00 0.00 0.00; In 12: -0.41 -1.45 0.98; In 19: 1.66 1.28 -0.54; Zn 57: -1.18 1.64 1.38; O 160: 0.10 2.47 0.20; O 101: -0.02 -2.57 -0.78; O 74: -1.40 -0.10 2.30; O 93: 2.48 -0.54 -1.27; O 95: -1.66 -0.41 -2.30; O 94: 2.45 0.96 1.48; O 152: 1.00 1.40 -2.53; Ga 27: -2.80 0.58 -1.22; O 129: 1.10 -1.68 2.51; O 159: -2.98 1.16 0.57; Ga 28: -1.29 -2.18 -2.05; O 162: -3.33 -1.66 0.19; In 22: 1.76 -0.39 -3.29; Zn 50: 1.59 -3.39 -0.32; Zn 63: 2.98 -0.78 2.32; O 78: -1.55 -3.05 1.79; Zn 71: -0.35 -0.61 3.84; Ga 29: -0.51 3.87 -0.82", "about_this_form": ["This form came from a search for H on metal, which usually isn't the lowest at this charge: in r²SCAN a hydroxyl beside a metal–metal bond is often lower.", "The film doesn't go back once this defect is undone, so its changes include a lasting rearrangement."], "nuclei": [{"nucleus": "²H of atom 168", "is": "an H on metal", "neighbours_(and_how_many_O_each_metal_has)": "In at 1.80 Å (4 O), In at 2.17 Å (5 O); nearest O at 2.48 and 2.69 Å", "C_Q_MHz": {"r²SCAN": 0.056, "LAK": 0.059, "HSE06": 0.057}, "η": {"r²SCAN": 0.09, "LAK": 0.09, "HSE06": 0.1}}, {"nucleus": "¹⁷O of atom 78", "is": "the most changed O within 4 Å", "neighbours_(and_how_many_O_each_metal_has)": "Ga at 1.81 Å (4 O), Zn at 1.97 Å (5 O), In at 2.12 Å (4 O)", "from_the_defect_Å": 3.86, "in_the_perfect_film": "Ga at 1.85 Å (4 O), Zn at 2.05 Å (5 O), In at 2.16 Å (5 O), Zn at 2.23 Å (4 O)", "moved_from_there_Å": 0.52, "in_the_perfect_film_in_r²SCAN": {"C_Q_MHz": 2.26, "η": 0.77}, "C_Q_MHz": {"r²SCAN": 5.44, "LAK": 5.16, "HSE06": 5.58}, "η": {"r²SCAN": 0.39, "LAK": 0.4, "HSE06": 0.41}}, {"nucleus": "¹¹⁵In of atom 12", "is": "the nearest metal to an H on metal", "neighbours": "O at 2.12, 2.12, 2.14 and 2.16 Å; H at 1.80 Å; nearest metal Zn at 2.98 Å", "from_the_defect_Å": 1.8, "in_the_perfect_film": "O at 2.01, 2.10, 2.16, 2.18 and 2.36 Å; nearest metal Ga at 2.97 Å", "moved_from_there_Å": 0.55, "in_the_perfect_film_in_r²SCAN": {"C_Q_MHz": -253, "η": 0.28}, "C_Q_MHz": {"r²SCAN": 330, "LAK": 327, "HSE06": 345}, "η": {"r²SCAN": 0.53, "LAK": 0.54, "HSE06": 0.52}}], "other_atoms_within_4_Å": {"columns": "the atom (and its neighbours), its distance from the defect in Å, C_Q in MHz in the perfect film in r²SCAN, the same here in r²SCAN, LAK and HSE06, and η here in r²SCAN", "rows": ["In 19 (5 O and 1 H, was 5 O) 2.17 107 218 218 231 0.35", "Zn 57 (4 O) 2.44 16.7 -21.4 -21.8 -22.3 0.43", "O 160 (InGaZn) 2.48 4.38 4.90 4.54 5.12 0.46", "O 101 (InGaZn) 2.69 4.89 5.89 5.56 6.05 0.67", "O 74 (In2Zn2) 2.70 -1.96 1.56 1.49 1.58 0.44", "O 93 (In3) 2.84 4.75 4.10 3.75 4.34 0.35", "O 95 (Ga2Zn) 2.87 6.09 5.93 5.57 6.09 0.35", "O 94 (InGaZn) 3.02 5.27 5.27 4.86 5.51 0.17", "O 152 (In3) 3.06 4.75 4.83 4.33 5.16 0.50", "Ga 27 (4 O) 3.11 -19.3 -18.0 -18.0 -18.8 0.76", "O 129 (InGaZn2) 3.21 1.52 -1.09 -1.08 1.17 0.93", "O 159 (InGa2Zn) 3.25 -2.45 -2.16 -2.15 -2.19 0.55", "Ga 28 (4 O) 3.26 20.0 16.7 16.6 17.4 0.86", "O 162 (InGaZn) 3.73 -3.00 -3.19 -3.07 -3.32 0.53", "In 22 (5 O) 3.75 250 240 237 256 0.59", "Zn 50 (3 O, was 4 O) 3.75 -25.4 56.0 56.8 56.6 0.40", "Zn 63 (4 O) 3.85 -19.2 -16.7 -17.0 -17.2 0.93", "Zn 71 (4 O) 3.91 -21.6 25.0 25.4 25.6 0.57", "Ga 29 (4 O) 3.99 14.6 -17.7 -17.8 -18.6 0.77"]}, "run_times": ["r²SCAN ground state, with core levels and field gradients, in VASP, 2 runs (168 to 169 atoms): 688 to 1,881 s each on 16 vCPUs (Intel Xeon).", "LAK ground state, with core levels and field gradients, in VASP (169 atoms): 1,017 s on 16 vCPUs (AMD EPYC).", "HSE06 ground state, with core levels and field gradients, in VASP (169 atoms): 5,060 s on 16 vCPUs (AMD EPYC)."]}